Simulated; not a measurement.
{"material": "amorphous Hf₂₈La₂₆Si₂₃Ta₂₃ oxide", "family": "amorphous high-κ oxides", "design": {"base": "Hf", "second": "La", "second_percent": 26, "third": "Si", "third_percent": 23, "fourth": "Ta", "fourth_percent": 23, "nitrogen": 0}, "nominal_atomic_percent": {"Hf": 9.38, "La": 8.71, "O": 66.5, "Si": 7.71, "Ta": 7.71}, "method": "One cell of this glass, which learned potentials quenched from the melt and DFT then relaxed. One cell's values scatter about the glass's. Springs kept the hot anions from pairing. So fast a quench leaves more disorder than a real glass has, and the composition may really crystallise or unmix. VASP then calculated the cells in r²SCAN+rVV10 at one k-point, without spin. A cell counts as relaxed if no force is over 0.15 eV/Å. A learned potential proposes how the ions follow a strain or a field, and directions in which it slides are pinned. That can leave one cell's modulus a fifth too high. The moduli are Voigt's averages, an upper bound. Neighbours are counted within 1.32 times the cation's usual distance to its three nearest anions, and their means are over the cations. The mean bond length averages each kind of bond's median. The formation energy is from the elements' crystals and molecules, whose runs had their own cutoff and k-meshes, with no correction. The electrons' responses are plain r²SCAN's. The spectrum is of independent electrons on a finer mesh, with the empty bands raised by HSE06's shift. Tauc's line is fitted where α is 30,000 to 200,000 per cm, and no gap is given where it ends well below the cells' lowest transitions. The index is at 633 nm, from ε∞ in a finite field, with that spectrum's dispersion.", "check_against_measurements": {"summary": "Against measurements on dense films and bulk glasses of oxides and oxynitrides, this method's mean error, and its root-mean-square error in a change, were: density 1% low and 5% (45 cases); Young's modulus 18% low and 21% (29 cases); index 1% high and 3% (34 cases); dielectric constant κ 3% low and 37% (76 cases); Tauc gap 13% low and 23% (31 cases, and 1 with no value). Over amorphous materials of all sorts, they were 1% high and 2% for 50 bond lengths, and 1% high and 13% for 53 coordination numbers. No formation energy or thermal conductivity was compared.", "properties": {"density": {"bar": "met", "least_change_taken_as_resolved": "12%"}, "Young's modulus": {"bar": "missed, with an error in a change of 21% (23% among films), against a bar of 11% and 64% for predicting no change", "least_change_taken_as_resolved": "26%"}, "refractive index": {"bar": "missed, with an error in a change of 4.1% among films, against a bar of 3.5% and 19% for predicting no change", "least_change_taken_as_resolved": "7%"}, "dielectric constant κ": {"bar": "missed, with an error in a change of 37% (45% among films), against a bar of 15% and 90% for predicting no change", "least_change_taken_as_resolved": "57%"}, "Tauc gap": {"bar": "missed, with an error in a change of 23%, against a bar of 9% and 39% for predicting no change", "least_change_taken_as_resolved": "26%"}, "mean bond length": {"bar": "missed, with an error in a change of 2.7% among films, against a bar of 2% and 22% for predicting no change", "least_change_taken_as_resolved": "4%"}, "mean coordination number": {"bar": "missed, with an error in a change of 13% (15% among films), against a bar of 10% and 69% for predicting no change", "least_change_taken_as_resolved": "17%"}}}, "atoms_in_the_cell": {"Hf": 9, "La": 8, "O": 66, "Si": 8, "Ta": 8}, "density_g_per_cm3": 6.648, "youngs_modulus_gpa": 91.646, "mean_coordination": 5.788, "mean_bond_length_angstrom": 2.111, "formation_energy_ev_per_atom": -3.397, "static_dielectric_constant": 16.586, "refractive_index": 1.951, "tauc_gap_ev": 5.332, "bulk_modulus_gpa": 88.616, "shear_modulus_gpa": 34.515, "electronic_dielectric_constant": 3.699, "hse06_gap_between_levels_at_gamma_ev": 4.678, "failures": [], "structure_from_the_learned_potential": {"cubic_cell_side_angstrom": 11.132, "positions_angstrom": {"Hf": [[10.605, 10.624, 7.219], [3.633, 8.052, 2.547], [5.781, 7.646, 5.574], [1.17, 2.712, 8.582], [6.074, 1.079, 0.272], [1.084, 2.835, 5.273], [5.534, 10.886, 3.651], [8.254, 9.081, 4.211], [0.42, 8.829, 2.519]], "La": [[2.719, 1.136, 2.128], [8.571, 2.965, 9.809], [6.98, 0.181, 7.552], [2.852, 6.98, 9.385], [9.133, 8.69, 9.947], [3.029, 11.005, 8.815], [8.349, 3.396, 2.931], [4.421, 4.656, 3.814]], "O": [[5.351, 6.782, 8.86], [7.107, 1.273, 9.65], [3.604, 10.115, 3.718], [1.784, 7.058, 7.305], [7.364, 4.825, 10.003], [5.092, 2.699, 10.958], [3.55, 4.858, 10.764], [10.253, 3.445, 4.652], [4.692, 7.039, 3.953], [2.952, 2.574, 9.531], [2.287, 2.428, 6.883], [4.145, 8.974, 8.847], [8.91, 1.473, 6.835], [6.25, 8.876, 7.267], [8.148, 6.831, 8.283], [1.189, 4.969, 0.698], [7.55, 10.863, 3.209], [5.121, 1.023, 2.163], [5.071, 4.191, 8.707], [11.114, 6.915, 2.254], [10.982, 3.458, 7.113], [5.013, 10.58, 10.97], [6.444, 5.083, 2.575], [9.05, 10.571, 8.518], [8.807, 5.683, 1.993], [3.182, 11.053, 6.197], [1.497, 4.822, 8.579], [9.746, 1.058, 3.266], [8.087, 4.05, 7.664], [10.181, 6.539, 10.648], [2.716, 2.116, 4.356], [3.889, 8.314, 6.063], [5.436, 9.199, 2.286], [10.137, 8.467, 7.775], [4.277, 7.876, 0.412], [1.64, 8.966, 9.791], [0.721, 10.626, 3.527], [6.419, 9.474, 4.894], [4.802, 1.248, 7.787], [1.936, 8.22, 3.838], [0.137, 1.013, 5.566], [3.272, 3.582, 1.969], [6.223, 5.941, 6.468], [9.551, 9.437, 2.631], [0.702, 0.671, 8.309], [9.994, 1.004, 0.534], [3.119, 6.129, 2.026], [7.701, 1.678, 1.385], [5.569, 0.984, 5.206], [1.968, 0.118, 11.061], [1.65, 4.816, 5.416], [9.884, 3.66, 0.966], [8.397, 7.887, 5.834], [11.099, 2.723, 10.182], [2.109, 9.085, 1.377], [0.855, 2.291, 1.746], [10.973, 9.517, 0.54], [7.038, 7.37, 0.941], [1.043, 9.55, 6.416], [4.629, 3.531, 5.76], [6.685, 8.838, 9.767], [7.442, 7.369, 3.522], [9.696, 10.28, 5.221], [7.663, 10.214, 0.573], [7.631, 3.328, 5.054], [10.152, 6.06, 6.661]], "Si": [[9.192, 7.32, 7.114], [1.377, 9.76, 0.021], [10.899, 2.364, 0.628], [4.203, 3.552, 9.927], [5.616, 8.368, 8.631], [7.339, 6.4, 2.223], [10.622, 0.204, 4.321], [2.765, 4.832, 1.109]], "Ta": [[2.595, 9.441, 5.38], [9.057, 3.2, 6.204], [6.653, 5.33, 8.335], [0.856, 5.559, 6.948], [4.079, 1.818, 6.114], [10.537, 5.646, 1.02], [8.812, 0.032, 1.729], [5.816, 8.883, 0.456]]}}, "structure_relaxed_by_dft": {"cubic_cell_side_angstrom": 11.08, "positions_angstrom": {"Hf": [[10.485, 10.639, 7.3], [3.586, 8.042, 2.527], [5.737, 7.673, 5.479], [1.191, 2.771, 8.512], [6.097, 1.06, 0.228], [1.11, 2.939, 5.154], [5.545, 10.844, 3.58], [8.216, 9.076, 4.226], [0.407, 8.737, 2.597]], "La": [[2.798, 1.192, 2.055], [8.612, 2.757, 9.58], [6.937, 0.153, 7.315], [2.745, 6.976, 9.407], [9.022, 8.55, 9.91], [2.983, 10.944, 8.767], [8.222, 3.258, 2.931], [4.217, 4.684, 3.879]], "O": [[5.291, 6.671, 8.769], [7.024, 1.204, 9.51], [3.545, 10.17, 3.605], [1.877, 7.109, 7.227], [7.43, 4.664, 9.769], [5.069, 2.674, 10.914], [3.535, 4.838, 10.675], [10.189, 3.583, 4.557], [4.586, 7.016, 3.934], [2.954, 2.553, 9.448], [2.3, 2.539, 6.79], [4.07, 8.893, 8.833], [9.162, 1.518, 7.331], [6.187, 8.818, 7.254], [8.127, 6.761, 8.2], [1.158, 4.967, 0.693], [7.549, 10.772, 3.073], [5.179, 1.092, 2.147], [5.071, 4.108, 8.606], [11.076, 6.827, 2.392], [11.042, 3.543, 6.986], [5.012, 10.506, 10.98], [6.385, 4.975, 2.746], [8.858, 10.39, 8.466], [8.732, 5.636, 2.163], [3.042, 0.061, 6.109], [1.532, 4.886, 8.506], [9.807, 0.959, 3.118], [8.02, 4.039, 7.302], [10.088, 6.544, 10.745], [2.765, 2.216, 4.299], [3.857, 8.471, 5.935], [5.42, 9.124, 2.334], [10.152, 8.412, 7.826], [4.218, 7.854, 0.412], [1.429, 8.961, 9.787], [0.731, 10.463, 3.778], [6.433, 9.551, 4.956], [4.77, 1.183, 7.742], [1.939, 8.158, 3.841], [11.068, 1.228, 5.518], [3.253, 3.592, 1.936], [6.159, 5.963, 6.349], [9.527, 9.31, 2.71], [0.715, 0.736, 8.304], [9.96, 1.058, 0.364], [3.07, 6.14, 1.974], [7.757, 1.584, 1.287], [5.489, 0.929, 5.174], [1.958, 0.15, 11.029], [1.77, 4.881, 5.276], [9.817, 3.634, 1.049], [8.457, 7.914, 5.822], [0.032, 2.856, 10.143], [1.995, 9.015, 1.357], [0.854, 2.264, 1.753], [10.792, 9.684, 0.681], [6.931, 7.231, 1.056], [0.965, 9.611, 6.42], [4.774, 3.509, 5.716], [6.602, 8.657, 9.761], [7.261, 7.349, 3.652], [9.515, 10.4, 5.309], [7.702, 10.034, 0.534], [7.858, 2.377, 5.027], [10.21, 6.098, 6.597]], "Si": [[9.216, 7.303, 7.095], [1.255, 9.792, 0.067], [10.861, 2.401, 0.615], [4.209, 3.526, 9.856], [5.537, 8.267, 8.592], [7.244, 6.319, 2.377], [10.539, 0.228, 4.36], [2.741, 4.835, 1.071]], "Ta": [[2.478, 9.525, 5.291], [9.156, 3.022, 6.159], [6.622, 5.265, 8.18], [0.953, 5.609, 6.839], [4.065, 1.843, 6.085], [10.444, 5.594, 1.139], [8.917, 11.013, 1.608], [5.803, 8.795, 0.493]]}}, "run_times": ["melt and quench on the learned potential PET-MAD-S 1.6 (with VASP's single points, to correct its pressure), 6 runs (96 to 99 atoms): 5,484 to 6,469 s each on 4 vCPUs (AMD EPYC).", "r²SCAN+rVV10 relaxation in VASP, 6 runs (96 to 99 atoms): 451 to 2,777 s each on 16 vCPUs (AMD EPYC, Intel Xeon).", "r²SCAN response to a field in VASP, 4 runs (98 to 99 atoms): 1,423 to 3,649 s each on 16 vCPUs (AMD EPYC, Intel Xeon).", "r²SCAN+rVV10 force constants in VASP, 4 runs (98 to 99 atoms): 744 to 1,564 s each on 16 vCPUs (AMD EPYC, Intel Xeon).", "r²SCAN+rVV10 elastic constants in VASP, 6 runs (96 to 99 atoms): 755 to 6,567 s each on 16 vCPUs (AMD EPYC, Intel Xeon).", "HSE06 levels in VASP, 4 runs (98 to 99 atoms): 221 to 335 s each on 16 vCPUs (AMD EPYC).", "r²SCAN optical spectrum in VASP, 4 runs (98 to 99 atoms): 553 to 999 s each on 16 vCPUs (AMD EPYC, Intel Xeon)."]}